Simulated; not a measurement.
{"formula": "NbO2", "space_group": "P-1", "property": "lattice thermal conductivity", "of": {"temperature_K": 600}, "method": {"name": "the phonons' Boltzmann equation with three-phonon, four-phonon and isotope scattering but none by electrons, and wave-like tunnelling between branches, on forces from r²SCAN", "program": "The DFT code, phono3py 4.13 and FourPhonon 1.3, with our own scripts for the force constants", "known_error": "In our test on six metals, against the lattice's part in published calculations that have the electrons' scattering, three came within 15% and three were about 2 to 4 times too high, and four carbides and nitrides that we checked for their high values were 4 to 9 times too high."}, "notes": ["The conductivity is a mean over directions, for the perfect lattice as it is at 0 K, whether or not that survives to this temperature.", "The force constants were fitted to the forces in 158 randomly displaced supercells, without the long-range forces of Born charges, which need a gap.", "In r²SCAN the crystal has no gap, or one of under 0.1 eV. Heat that electrons carry, which is most of a good metal's, is left out, and so is their scattering of phonons. In our test, InAs, InSb and black phosphorus, whose calculated gaps are under 0.1 eV, came within 13% of their measured conductivities. Cu, TiC and θ-TaN came within 15% of the lattice's part in published calculations that have that scattering, but W was 4 times as high. Al was about 2 to 3.5 times as high as published even without it. TiN, HfN, TaC and NbC, which were checked for their high values, were 4 to 9 times as high as published lattice parts.", "The strongest bonds set the cubic forces' share, which says little of a loosely held atom.", "The carriers' medians are weighted by the heat that each mode carries, and that of the free path needn't be the product of the other two. These medians follow whichever modes still carry the heat, so more scattering can raise them.", "Branches are counted from the lowest at each wavevector.", "The phonons' mesh has 1,089 wavevectors, and a listed mode's share of the heat is that of all its equivalent wavevectors together. The modes nearest Γ also stand for the longer waves that the mesh misses, so their shares, and those of the lowest frequencies, depend on the mesh.", "Tunnelling between branches is in the conductivity, and is left out of the shares of the heat and of the medians.", "An element's sites are numbered in the order in which the structure lists them.", "The heat capacity and the diffusivity too are the vibrations' alone.", "The supercells' electrons are smeared by 0.2 eV, which weakens any anomaly that comes from the Fermi surface.", "Wavevectors q are in the reciprocal axes of the conventional cell."], "caution": "Some of these results are doubtful; see the notes after them.", "values": {"conductivity_W_per_m_K": 3.7, "conductivity_by_axis_W_per_m_K": {"a": 3.6, "b": 3.8, "c": 4.0}, "principal_conductivities_W_per_m_K": [2.4, 4.1, 4.7], "isotopically_pure_conductivity_W_per_m_K": 3.7, "conductivity_in_100_nm_grains_W_per_m_K": 3.0, "conductivity_by_axis_within_one_100_nm_grain_W_per_m_K": {"a": 2.9, "b": 3.1, "c": 3.3}, "frequency_below_which_heat_is_carried_in_100_nm_grains_cm-1": {"50%": 86, "90%": 236}, "percent_of_heat_by_the_lowest_three_branches_in_100_nm_grains": 79, "lattice_thermal_diffusivity_mm2_per_s": 1.2, "isochoric_heat_capacity_MJ_per_m3_K": 3.01, "heat_carriers": {"median_free_path_nm": 13, "median_speed_km_per_s": 3.3, "median_lifetime_ps": 3.4, "percent_of_heat_capacity_that_carries_half_the_heat": 0.98}, "frequency_below_which_heat_is_carried_cm-1": {"50%": 77, "90%": 210}, "percent_of_heat_by_frequency_cm-1": {"0 to 50": 28, "50 to 100": 39, "100 to 150": 16, "150 to 200": 5, "200 to 250": 4, "250 to 300": 3, "over 300": 4}, "percent_of_heat_by_branch": {"1": 26, "2": 32, "3": 25, "4": 2, "5": 2, "6": 2, "7 to 27": 11}, "modes_that_carry_the_most_heat": [{"branch": 1, "at": "q = (0, 1/11, 0)", "equivalent_wavevectors": 2, "frequency_cm-1": 21, "speed_km_per_s": 3.0, "lifetime_ps": 94, "percent_of_heat": 2.8}, {"branch": 3, "at": "q = (1/11, −1/11, 0)", "equivalent_wavevectors": 2, "frequency_cm-1": 53, "speed_km_per_s": 7.5, "lifetime_ps": 11, "percent_of_heat": 2.1}, {"branch": 3, "at": "q = (0, 0, 1/9)", "equivalent_wavevectors": 2, "frequency_cm-1": 52, "speed_km_per_s": 6.7, "lifetime_ps": 12, "percent_of_heat": 2.0}, {"branch": 3, "at": "q = (0, 1/11, 0)", "equivalent_wavevectors": 2, "frequency_cm-1": 46, "speed_km_per_s": 7.6, "lifetime_ps": 8.8, "percent_of_heat": 1.7}, {"branch": 3, "at": "q = (1/11, 0, 0)", "equivalent_wavevectors": 2, "frequency_cm-1": 46, "speed_km_per_s": 6.9, "lifetime_ps": 8.6, "percent_of_heat": 1.4}, {"branch": 3, "at": "q = (0, 1/11, −1/9)", "equivalent_wavevectors": 2, "frequency_cm-1": 57, "speed_km_per_s": 7.2, "lifetime_ps": 7.3, "percent_of_heat": 1.4}, {"branch": 1, "at": "q = (1/11, 0, 0)", "equivalent_wavevectors": 2, "frequency_cm-1": 17, "speed_km_per_s": 3.0, "lifetime_ps": 44, "percent_of_heat": 1.3}, {"branch": 2, "at": "q = (−1/11, 1/11, 1/9)", "equivalent_wavevectors": 2, "frequency_cm-1": 37, "speed_km_per_s": 3.7, "lifetime_ps": 27, "percent_of_heat": 1.1}], "heat_capacity_weighted_anharmonic_linewidth_percent_of_frequency": 4.4, "cubic_forces_at_classical_thermal_displacements_percent_of_harmonic": 22, "four_phonon_percent_of_heat_carrying_phonons_scattering": 9, "tunnelling_percent_of_conductivity": 11}, "structure": {"cell": {"a": 5.118, "b": 5.162, "c": 5.438, "alpha": 101.13, "beta": 105.8, "gamma": 116.79}, "sites": [["Nb", "1a", 0, 0, 0], ["Nb", "2i", 0.1539, 0.7878, 0.5154], ["O", "2i", 0.0662, 0.3911, 0.2447], ["O", "2i", 0.1941, 0.2002, 0.7603], ["O", "2i", 0.3979, 0.0674, 0.2808]], "relaxed_in": "r²SCAN", "starting_structure": "a calculated one from the Alexandria database"}, "ground_state": {"method": "r²SCAN", "program": "dft", "energy_above_hull_meV_per_atom": 89, "magnetic_order": "none"}, "notes_on_the_results": {"notes": ["The direction of the lowest principal value lies 40° from the normal to b and c.", "The conductivity would be 9% higher without four-phonon scattering, and unchanged in the relaxation-time approximation.", "Our own correction for the longest sound waves, which phono3py's mesh samples poorly, gives 11% of the conductivity.", "The grains' walls are taken to scatter every phonon. The conductivity in grains includes 0.42 W/(m K) of tunnelling, which was calculated again with the walls' scattering added to the modes' widths. The values by axis within one grain include tunnelling.", "Tunnelling isn't calculated again for the mean values without four-phonon scattering and with one isotope of each element, but is held at 0.42 W/(m K).", "By the fitted force constants, the lowest optical mode at Γ is 134 cm⁻¹, with 77% of its kinetic energy on Nb (56% on Nb1 and 21% on Nb2) and 23% on O (13% on O1); and the lowest mode of the waves that double the cell, at q = (1/2, 0, 0), is 53 cm⁻¹, with 87% of its kinetic energy on Nb (48% on Nb1 and 40% on Nb2) and 13% on O. A mode can be low because its atoms are heavy, so these shares needn't show which atom is held most loosely.", "At 600 K its phonons are strongly damped. Heat then also shifts their frequencies, which is left out, and can change the value by a third or more.", "A separate calculation of its harmonic spectrum, by frozen waves, found no imaginary mode at its own wavevectors.", "The remaining notes are on the crystal's structure and ground state.", "The crystal lies 89 meV per atom above another structure of this formula, one from the Materials Project in space group I4_1/a."]}, "run_times": {"this_property": ["Drawing of randomly displaced supercells: 2 s on 4 vCPUs (Intel Xeon).", "r²SCAN single point, 162 runs: from 9 s (27 atoms, 45 k-points) to 55 s (45 atoms, 80 k-points) on 16 vCPUs (AMD EPYC), summing to 57 min.", "phono3py and FourPhonon, phonon Boltzmann transport with three-phonon scattering and randomly sampled four-phonon processes, after a fit of force constants to given forces (9 atoms, 1,089 three-phonon q-points): 10 min on 16 vCPUs (AMD EPYC).", "Together these used 18 vCPU-hours."]}}